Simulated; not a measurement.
{"step": "HCOOH* → HCO* + OH*", "covered_by": "CO*, 12 in the cell, or 8.9 a nm²", "face": "Ru(10-15)", "about": "Part of a network of reactions for the thermal atomic layer deposition of Ru on itself. The slab was cut from the crystal at rev-vdW-DF2's lattice (a = 2.711, c = 4.276 Å), and is 7.2 Å thick, with its lowest 50% of atoms held. It has narrow (0001) terraces, between steps of both close-packed sorts. In rev-vdW-DF2's tests of this slab with Cl, CO and an adatom, a finer k-mesh than the energies' moved an energy of adsorption by up to 0.01 eV (0.6%), a wider cell (where the site was the same) by 0.01 eV (0.6%), and more held layers by 0.13 eV (7.0%), where the percentages are of those energies' mean size.", "method": "Plane-wave PAW DFT in our DFT code. rev-vdW-DF2 made the structures and vibrations, from starts that learned potentials proposed, and r²SCAN+rVV10, optB88-vdW and RPBE are single points on those structures. optB88-vdW is close kin to rev-vdW-DF2, so their agreement shows little. RPBE has no dispersion, so it binds large fragments too weakly, to the slab and to each other. A star marks what is adsorbed. Energies are electronic, with no zero-point energy unless they say so. PET-MAD ran with D3 dispersion. The slab is Ru80, with its lowest 40 atoms held, in a cell of 1.35 nm² by 22.5 Å, with a dipole correction. Its k-mesh is 2×2 shifted for structures and 3×3 for energies, which are extrapolated from a Gaussian smearing of 0.2 eV. Each energy had a search for lower electronic states. rev-vdW-DF2's also tested for a magnet, and the other methods have spin only where it found one. In a bond or a structure the slab's atoms are marked (s) and the layer's (l), and z is from the slab's highest atom under the layer alone. Atoms count as bonded within 1.22 times the sum of their covalent radii plus 0.1 Å, and hollows of different stacking aren't told apart. Wavenumbers are with the slab held still, so by the reduced mass the stretch of a bond to one of its atoms is too low, by up to about half where that atom is much the lighter. The layer is held still too, so the stretch of a heavy atom's bond to one of its light atoms can be several times too low. The layer's copies are spectators, and whatever the equation names is added to them. Every structure has that same count, which stay whole on the slab but are arranged anew, and its energy is taken against the layer alone, as its own search arranged it, which needn't be the lowest way. What is added can squeeze the spectators into the rest of a small cell, which can cost more than on a wide face at this coverage. Only a metal atom that is added, bare or in a complex, may bond to spectators, and not if one of its ligands is their like. Any other bond to one counts as another species, and so as another step. Whether such a layer would form, or last at a process's temperature, isn't tested here. Each reactant and product is at its lowest found, in a cell of its own with the whole layer.", "the_layer_alone_in_rev-vdW-DF2": {"copies_by_their_bonds": {"C to 2 Ru": 8, "C to 1 Ru": 4}}, "search": "The learned potential PET-MAD began 18 scans and 40 guesses with the bonds half made, tried tops in 64 further arrangements of the spectators, and refined the lowest. DFT tried 2 of its lowest paths, and a lower one may exist. Moves between sites, of the spectators too, are taken to be faster than the step.", "known_errors": ["Against 15 barriers of small molecules on Ru, Rh, Ir and NiAl, derived from measurements (three are those of functionals that match molecular beams, one of them RPBE), the mean absolute error was 0.41 eV (46% of the mean size) in rev-vdW-DF2, 0.50 (55%) in r²SCAN+rVV10, 0.35 (39%) in optB88-vdW and 0.16 (18%) in RPBE. On average rev-vdW-DF2 put the 7 from the gas 0.56 eV (77%) too low, the 5 splittings on the surface 0.29 eV (31%) too low and the 3 recombinations 0.28 eV (22%) too high. In rev-vdW-DF2, 29 differences between them of over 0.2 eV (0.87 on average) were 58% off, and 86% had the right sign. So rev-vdW-DF2 missed our pass mark (0.2 eV and 25%, with differences under 50% off and 85% right in sign). RPBE met it. Trends between faces are barely tested. No measured case had a halogen, a precursor or a large ligand, or was on Mo or a silicide.", "That check is of clean faces. Among spectators only two values were checked, water's binding among O on Ru and CO's barrier to burning among O on Rh (with 0.44 of a layer, against the measured 0.5), and the mean absolute error was 0.18 eV (20% of the mean size) in rev-vdW-DF2, 0.33 (37%) in r²SCAN+rVV10, 0.18 (21%) in optB88-vdW and 0.27 (30%) in RPBE. These are too few for a pass.", "A lower arrangement may exist. A fragment that is no step's reactant has seldom had such a start.", "Of 161 random states and tops on covered faces, a search twice as long from another seed found one lower by over 0.1 eV for 29 (18%), by 1.12 eV at most, and only a higher one for 25. It found one for 1 of the 2 that had none.", "In 14 random cases with no spin in the narrower cells, VASP's r²SCAN+rVV10 gave the saddles' heights over their two ends within 0.008 eV of this program's on average (1.0% of their mean size), and 0.04 eV at worst."], "outcome": "The top is a saddle that was converged on DFT's forces, with a negative curvature along its mode. DFT relaxations from its two sides gave the structures before and after it. Those could stop at 0.05 eV/Å, so either may be a shelf and no true minimum.", "top_above_the_reactants_eV": {"covered": {"rev-vdW-DF2": 1.09, "r²SCAN+rVV10": 1.05, "optB88-vdW": 1.1, "RPBE": 1.47, "range": "0.42 eV, 36% of their mean size (0.05 eV without RPBE)"}, "clean": {"rev-vdW-DF2": 0.44, "r²SCAN+rVV10": 0.48, "optB88-vdW": 0.39, "RPBE": 0.43}}, "top_above_the_free_molecule_eV": {"covered": {"rev-vdW-DF2": 0.16, "r²SCAN+rVV10": -0.2, "optB88-vdW": 0.22, "RPBE": 1.85, "range": "2.05 eV, 337% of their mean size (0.42 eV without RPBE)", "signs": "differ"}, "clean": {"rev-vdW-DF2": -0.87, "r²SCAN+rVV10": -1.12, "optB88-vdW": -0.9, "RPBE": -0.1}}, "top_above_the_products_eV": {"covered": {"rev-vdW-DF2": 1.4, "r²SCAN+rVV10": 1.55, "optB88-vdW": 1.24, "RPBE": 1.18, "range": "0.37 eV, 28% of their mean size (0.31 eV without RPBE)"}, "clean": {"rev-vdW-DF2": 1.48, "r²SCAN+rVV10": 1.64, "optB88-vdW": 1.36, "RPBE": 1.17}}, "reaction_energy_eV": {"covered": {"rev-vdW-DF2": -0.31, "r²SCAN+rVV10": -0.51, "optB88-vdW": -0.14, "RPBE": 0.29, "range": "0.80 eV, 256% of their mean size (0.37 eV without RPBE)", "signs": "differ, but only by RPBE's"}, "clean": {"rev-vdW-DF2": -1.05, "r²SCAN+rVV10": -1.16, "optB88-vdW": -0.97, "RPBE": -0.74}}, "rise_of_the_top_from_the_clean_face_eV": {"rev-vdW-DF2": 1.03, "r²SCAN+rVV10": 0.91, "optB88-vdW": 1.12, "RPBE": 1.94, "range": "1.03 eV, 82% of their mean size (0.21 eV without RPBE)", "signs": "agree"}, "rates": {"about": "By transition-state theory, at kT/h over the highest in free energy of the top and the two sides, with no tunnelling, diffusion or count of equivalent paths. Where two fragments meet, a constant is per site, and is to be multiplied by both coverages. The adsorbate's atoms vibrate harmonically on a rigid slab, with imaginary modes and those under 50 cm⁻¹ raised to that, which understates the entropy of what is loosely bound. They leave out the layer's own vibrations and the entropy of its arrangements.", "°C": [200, 300, 400], "forward": {"rev-vdW-DF2_zero_point_change_to_the_top_eV": -0.08, "rev-vdW-DF2_prefactor_over_the_top_at_300_°C_per_s": "8.6e+11", "log10_rate_constant_per_s": {"rev-vdW-DF2": [1.2, 3.1, 4.4], "r²SCAN+rVV10": [1.6, 3.4, 4.7], "optB88-vdW": [1.1, 3.0, 4.3], "RPBE": [-2.9, -0.3, 1.6], "range": [4.5, 3.7, 3.1], "range_without_RPBE": [0.5, 0.4, 0.4]}}, "backward": {"rev-vdW-DF2_zero_point_change_to_the_top_eV": 0.07, "rev-vdW-DF2_prefactor_over_the_top_at_300_°C_per_s": "6.8e+12", "log10_rate_constant_per_s": {"rev-vdW-DF2": [-2.8, 0.0, 1.9], "r²SCAN+rVV10": [-4.4, -1.4, 0.7], "optB88-vdW": [-1.1, 1.3, 3.1], "RPBE": [-0.5, 1.9, 3.5], "range": [3.9, 3.3, 2.8], "range_without_RPBE": [3.3, 2.7, 2.4]}}, "from_the_gas": {"about": "Of an ideal gas that is trapped at every collision, and then either leaves or takes this step, on 15 sites a nm². It assumes a free way to where the path begins, which may be a ready hole in the layer, so the real chance may be orders of magnitude lower.", "collisions_per_site_and_s_at_10_Pa": [12000.0, 11000.0, 10000.0], "log10_chance_per_collision_if_the_way_in_is_free": {"rev-vdW-DF2": [-6.9, -6.6, -6.3], "r²SCAN+rVV10": [-3.0, -3.3, -3.5], "optB88-vdW": [-7.5, -7.0, -6.7], "RPBE": [-24.9, -21.4, -18.9], "range": [21.9, 18.1, 15.4], "range_without_RPBE": [4.5, 3.7, 3.2]}}}, "in_rev-vdW-DF2": {"apart": {"HCOOH*": "O to 2 Ru", "HCO*": "C to 3 Ru; H to 1 Ru; O to 2 Ru", "OH*": "O to 2 Ru"}, "along_the_path": {"before": {"eV_against_the_top_on_the_structures_mesh": -0.01, "parting_C2–O4_Å": 1.54, "bonded": "O to 1 Ru (×2); C to 1 Ru"}, "top": {"eV_against_the_top_on_the_structures_mesh": 0.0, "parting_C2–O4_Å": 1.63, "bonded": "O to 1 Ru (×2); C to 1 Ru"}, "after": {"eV_against_the_top_on_the_structures_mesh": -1.04, "parting_C2–O4_Å": 3.02, "bonded": "O to 1 Ru; C to 1 Ru; O to 2 Ru"}}, "at_the_top": {"bonds_to_the_slab_Å": {"O1–Ru(s)": [2.1], "C2–Ru(s)": [2.14], "O4–Ru(s)": [2.15]}, "own_bonds_Å": {"O1–C2": 1.3, "C2–H3": 1.1, "C2–O4": 1.63, "O4–H5": 0.99}, "bader_charge_e": -0.59, "bader_charges_e": {"O1": -1.05, "C2": 0.77, "H3": 0.1, "O4": -0.99, "H5": 0.58}, "work_function_eV": {"the_layer_alone": 6.73, "with_it": 6.32}, "wavenumbers_cm-1": "112i 177 188 225 368 416 504 530 640 961 1074 1185 1216 2940 3469", "to_the_nearest_spectators_Å": ["H5–O(l) 2.30", "H3–O(l) 2.56", "O1–C(l) 3.04"], "structure_Å": "O1 0.00 0.00 1.05; C2 -0.38 1.25 1.06; H3 0.13 1.91 1.79; O4 -1.94 1.36 1.52; H5 -2.09 0.92 2.39; Ru(s) -0.33 -0.67 -0.92; Ru(s) -0.56 1.93 -0.96; Ru(s) -2.70 0.43 -0.26; O(l) -2.26 -1.33 2.84; O(l) -0.35 4.40 2.10; C(l) 0.52 -2.99 0.90"}}, "notes": ["In RPBE the reactant lies above the free molecule at this structure, so barriers and rates from that state mean little there."], "doubts": ["The barrier to getting through the layer from the gas has no estimate here, and may be what limits this step.", "Some of these results are doubtful; see the notes after them."], "notes_on_the_results": {"doubts": ["In rev-vdW-DF2 1 of 5 starts of HCOOH* on the clean face didn't stay as they were. The lowest of those became COOH* + H*, 0.36 eV below the given state, which may be short-lived."]}, "run_times": ["a search for a fragment's layers with the learned potential PET-MAD (136 atoms): 5,752 s on 16 vCPUs (AMD EPYC).", "anneals by molecular dynamics, and relaxations with a learned potential, and not DFT (104 atoms): 30 s on one shared H100.", "relaxations with a learned potential, and not DFT (104 atoms): 5 s on one shared H100.", "rev-vdW-DF2 relaxation of a slab in our DFT code, 5 runs (104 atoms): 281 to 638 s each on 16 vCPUs (AMD EPYC, Intel Xeon).", "rev-vdW-DF2 single point on a slab in our DFT code, with a search for lower electronic states, 4 runs (104 to 109 atoms): 49 to 684 s each on 16 vCPUs (AMD EPYC, Intel Xeon).", "a search for a fragment's poses with the learned potential PET-MAD (85 atoms): 499 s on 16 vCPUs (AMD EPYC).", "a search for a step's saddles with the learned potential PET-MAD, 2 runs (85 to 109 atoms): 779 to 1,867 s each on 16 vCPUs (AMD EPYC).", "a search for a fragment's poses among spectators with the learned potential PET-MAD (109 atoms): 737 s on 16 vCPUs (Intel Xeon).", "rev-vdW-DF2 search for a saddle and its ends in our DFT code, with the learned potential PET-MAD choosing the steps (109 atoms): 2,934 s on 16 vCPUs (Intel Xeon).", "r²SCAN+rVV10 single point on a slab in our DFT code, with a search for lower electronic states, 2 runs (104 to 109 atoms): 209 to 212 s each on 16 vCPUs (AMD EPYC).", "optB88-vdW single point on a slab in our DFT code, with a search for lower electronic states, 2 runs (104 to 109 atoms): 87 to 89 s each on 16 vCPUs (Intel Xeon).", "RPBE single point on a slab in our DFT code, with a search for lower electronic states, 2 runs (104 to 109 atoms): 60 to 90 s each on 16 vCPUs (AMD EPYC, Intel Xeon).", "rev-vdW-DF2 force constants of an adsorbate by finite differences in our DFT code (109 atoms): 2,403 s on 16 vCPUs (Intel Xeon)."]}